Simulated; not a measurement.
{"formula": "BaZrO3", "space_group": "I4/mcm", "property": "electric field gradients and quadrupole couplings", "method": {"name": "r²SCAN", "program": "dft", "known_error": "In our tests on 74 crystals, 83 quadrupole couplings of various elements lay typically 10% from the measured ones, and within 25% four times in five, though small ones can be far off."}, "notes": ["The gradients are for atoms at rest. Vzz is the tensor's principal value of largest size. A coupling is the size of eQVzz/h, for the isotope's tabulated quadrupole moment Q (Stone, IAEA, INDC(NDS)-0833, 2021). A site's number counts its element's sites in the structure's order.", "The remaining notes are on the crystal's structure and ground state.", "The gap in r²SCAN is typically 20 to 30% too narrow, by our tests."], "values": {"sites": {"Ba": {"Vzz_1e21_V_per_m2": -0.25, "asymmetry": 0.0, "isotope": "137Ba", "quadrupole_coupling_size_MHz": 1.45, "highest_NQR_line_MHz": 0.725}, "Zr": {"Vzz_1e21_V_per_m2": 0.008, "asymmetry": 0.0, "isotope": "91Zr", "quadrupole_coupling_size_MHz": 0.035, "highest_NQR_line_MHz": 0.011}, "O1": {"Vzz_1e21_V_per_m2": -1.06, "asymmetry": 0.0, "Vzz_axis": "along c (towards a neighbouring Zr)", "isotope": "17O", "quadrupole_coupling_size_MHz": 0.657, "highest_NQR_line_MHz": 0.197}, "O2": {"Vzz_1e21_V_per_m2": -1.05, "asymmetry": 0.01, "Vzz_axis": "at right angles to c (towards a neighbouring Zr)", "isotope": "17O", "quadrupole_coupling_size_MHz": 0.651, "highest_NQR_line_MHz": 0.195}}}, "structure": {"cell": {"a": 5.945, "c": 8.412}, "sites": [["Ba", "4b", 0, 0.5, 0.25], ["Zr", "4c", 0, 0, 0], ["O", "4a", 0, 0, 0.25], ["O", "8h", 0.2428, 0.7428, 0]], "relaxed_in": "r²SCAN", "starting_structure": "a calculated one from the Materials Project"}, "ground_state": {"method": "r²SCAN", "program": "dft", "energy_above_hull_meV_per_atom": 0, "magnetic_order": "none"}, "notes_on_the_results": {"notes": ["By Löwdin's projections, O1's p orbital along the axis of Vzz holds 1.66 electrons, and the two across it 1.67 each on average; O2's p orbital along the axis of Vzz holds 1.66 electrons, and the two across it 1.67 each on average. These counts move charge from anions to cations, so they compare only between sites with like neighbours, and to about 0.03 electron. So small an imbalance says little about the gradient."]}, "run_times": {"this_property": ["r²SCAN single point with electric field gradients (10 atoms, 245 k-points): 5 s on 4 vCPUs (AMD EPYC).", "r²SCAN single point (10 atoms, 245 k-points): 12 s on 4 vCPUs (Intel Xeon).", "Together these used 68 vCPU-seconds."]}}